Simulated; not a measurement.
{"formula": "BaTa2As2", "space_group": "I4/mmm", "property": "optical response and colour of a metal", "method": {"name": "r²SCAN", "program": "dft", "known_error": "In our tests on 21 metals, its reflectance near 633 nm missed the measured one by 4 percentage points in the median, but by 19 to 28 in copper, TiN and AuAl₂, and in an earlier test by 38 in VN."}, "notes": ["The spectrum is that of independent particles, without local fields or spin–orbit coupling. The free electrons' damping isn't calculated, but taken as 0.1 eV. The transitions between bands are smeared by 0.1 eV, and their lifetimes, which would smooth peaks and dips, are left out.", "A reflectance is a flat surface's at normal incidence, and the colour is that of its mirror reflection in daylight. They and ε are means over polarisations. The film is free-standing and has that mean ε, and the sunlight is AM1.5G. The sphere is far smaller than the wavelength, and a value for a range is a mean over photon energy. The dip is the lowest clear local minimum from 390 to 750 nm, and its place is only rough.", "The lowest plasmon is taken as the first energy at which ε₁ rises through zero with an ε₂ under 2, or under 5 if that zero is sharp. The strongest peak of energy loss can lie far higher. Over 8 eV ε₁ often grazes zero, so the plasmon can be many eV wide, and another zero could have counted. Its energy hasn't been tested against measurement."], "structure": {"cell": {"a": 4.033, "c": 14.371}, "sites": [["Ba", "2a", 0, 0, 0], ["Ta", "4d", 0, 0.5, 0.25], ["As", "4e", 0, 0, 0.3707]], "relaxed_in": "r²SCAN", "starting_structure": "a calculated one from the Alexandria database"}, "values": {"unscreened_plasma_energy_of_free_electrons_eV": 3.87, "least_unscreened_plasma_energy_over_polarisations_eV": 2.29, "polarisation_of_plasmon_and_onset": "across c", "lowest_plasmon_eV": 14.2, "interband_onset_eV": null, "reflectance_percent": {"450 nm": 38, "550 nm": 33, "633 nm": 39, "650 nm": 39}, "permittivity_at_633_nm": {"ε1": 6.2, "ε2": 11}, "dip_in_reflectance": {"wavelength_nm": 570, "reflectance_percent": 32}, "interband_ε2": {"0.5 eV": 11, "0.75 eV": 8.9, "1 eV": 9.9, "1.25 eV": 8.1, "1.5 eV": 9.8, "2 eV": 10, "3 eV": 12, "5 eV": 7.8}, "colour_CIELAB": {"L*": 66, "a*": 4, "b*": -4, "C*": 6}, "sunlight_absorbed_by_an_opaque_piece_percent": 57, "daylight_through_a_10_nm_film_percent": 40, "width_of_hyperbolic_range_eV": 0.21, "absorption_of_a_small_sphere_in_water_um2_per_um3": {"400 to 700 nm": 12, "700 to 1350 nm": 9.3}, "mean_interband_ε2_from_800_to_2500_nm": 9.1}, "ground_state": {"method": "r²SCAN", "program": "dft", "energy_above_hull_meV_per_atom": 45, "magnetic_order": "none"}, "notes_on_the_results": {"notes": ["The free electrons' plasma energy is 3.87 eV (4.5 across c and 2.3 along c). The plasmon is given for light polarised across c, where the crystal conducts best. That polarisation's ε₁ first rises through zero at 1.20 eV, but with an ε₂ of 5.9 that is too damped to count as a plasmon. The lowest zero that is sharp, or has little loss, is the plasmon at 14.20 eV.", "Up to 8 eV, the mean ε₂ of the transitions between bands has local peaks of 13 at 3.3 eV and 12 at 5.4 eV. For light polarised across c, the ε₂ of the transitions between bands is already over 1 at 0.3 eV, the lowest energy that is looked at, so no onset is given. A clear window, in which it stays under 1 just above the plasmon, is looked for only where the plasmon lies under 5 eV.", "Between 0.5 and 5 eV, a small sphere of it in water absorbs with its most prominent peak at 4.92 eV, where its cross-section for each volume is 37 μm² per μm³ and ε is 2.4 + 7.6i for the polarisation that absorbs most. The sphere's plasmon needs ε₁ near −3.5 and a small ε₂.", "From 0.54 eV to 0.75 eV the crystal is hyperbolic: ε₁ is negative for one polarisation and positive for another, and in both larger in size than ε₂. The loss matters least at 0.60 eV, where ε is −48 + 18i across c and 13 + 8.6i along c. Its lower end is set by the positive ε₁, and just beyond it ε is 6.8 + 7.5i along c. Its upper end is set by the positive ε₁, and just beyond it ε is 17 + 18i along c."]}, "run_times": {"this_property": ["r²SCAN single point with independent-particle optics (5 atoms, 512 k-points, 83 bands, k·p interpolation between the k-points): 43 s on 4 vCPUs (AMD EPYC)."]}}